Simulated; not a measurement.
{"formula": "NiSi2", "space_group": "Fm-3m", "property": "lattice thermal conductivity", "of": {"temperature_K": 600}, "method": {"name": "the phonons' Boltzmann equation with three-phonon, four-phonon and isotope scattering but none by electrons, and wave-like tunnelling between branches, on forces from r²SCAN", "program": "The DFT code, phono3py 4.13 and FourPhonon 1.3, with our own scripts for the force constants", "known_error": "In our test on six metals, against the lattice's part in published calculations that have the electrons' scattering, three came within 15% and three were about 2 to 4 times too high, and four carbides and nitrides that we checked for their high values were 4 to 9 times too high."}, "notes": ["The conductivity is a mean over directions, for the perfect lattice as it is at 0 K, whether or not that survives to this temperature.", "The force constants were fitted to the forces in 70 randomly displaced supercells, without the long-range forces of Born charges, which need a gap.", "In r²SCAN the crystal has no gap, or one of under 0.1 eV. Heat that electrons carry, which is most of a good metal's, is left out, and so is their scattering of phonons. In our test, InAs, InSb and black phosphorus, whose calculated gaps are under 0.1 eV, came within 13% of their measured conductivities. Cu, TiC and θ-TaN came within 15% of the lattice's part in published calculations that have that scattering, but W was 4 times as high. Al was about 2 to 3.5 times as high as published even without it.", "The strongest bonds set the cubic forces' share, which says little of a loosely held atom.", "The carriers' medians are weighted by the heat that each mode carries, and that of the free path needn't be the product of the other two. These medians follow whichever modes still carry the heat, so more scattering can raise them.", "Branches are counted from the lowest at each wavevector.", "The phonons' mesh has 4,913 wavevectors, and a listed mode's share of the heat is that of all its equivalent wavevectors together. The modes nearest Γ also stand for the longer waves that the mesh misses, so their shares, and those of the lowest frequencies, depend on the mesh.", "Tunnelling between branches is in the conductivity, and is left out of the shares of the heat and of the medians. Tunnelling isn't calculated again for any figure in grains, with one isotope or without four-phonon scattering.", "The grains' walls are taken to scatter every phonon.", "The heat capacity and the diffusivity too are the vibrations' alone.", "The supercells' electrons are smeared by 0.2 eV, which weakens any anomaly that comes from the Fermi surface.", "Wavevectors q are in the reciprocal axes of the conventional cell."], "structure": {"cell": {"a": 5.384}, "sites": [["Ni", "4a", 0, 0, 0], ["Si", "8c", 0.25, 0.25, 0.25]], "relaxed_in": "r²SCAN", "starting_structure": "a measured one from the Crystallography Open Database"}, "values": {"conductivity_W_per_m_K": 16, "isotopically_pure_conductivity_W_per_m_K": 17, "conductivity_in_100_nm_grains_W_per_m_K": 14, "lattice_thermal_diffusivity_mm2_per_s": 5.4, "isochoric_heat_capacity_MJ_per_m3_K": 3.05, "heat_carriers": {"median_free_path_nm": 13, "median_speed_km_per_s": 3.9, "median_lifetime_ps": 3.0, "percent_of_heat_capacity_that_carries_half_the_heat": 7.5}, "frequency_below_which_heat_is_carried_cm-1": {"50%": 145, "90%": 300}, "percent_of_heat_by_frequency_cm-1": {"0 to 50": 12, "50 to 100": 14, "100 to 150": 26, "150 to 200": 24, "200 to 250": 10, "250 to 300": 5, "300 to 350": 8, "over 350": 2}, "percent_of_heat_by_branch": {"1": 24, "2": 35, "3": 28, "4": 1, "5": 3, "6": 7, "7 to 9": 3}, "modes_that_carry_the_most_heat": [{"branch": 3, "at": "q = (1/17, 1/17, 1/17)", "equivalent_wavevectors": 8, "frequency_cm-1": 49, "speed_km_per_s": 7.7, "lifetime_ps": 24, "percent_of_heat": 2.8}, {"branch": 3, "at": "q = (3/17, 1/17, 1/17)", "equivalent_wavevectors": 24, "frequency_cm-1": 85, "speed_km_per_s": 6.9, "lifetime_ps": 8.2, "percent_of_heat": 1.7}, {"branch": 3, "at": "q = (2/17, 0, 0)", "equivalent_wavevectors": 6, "frequency_cm-1": 47, "speed_km_per_s": 6.3, "lifetime_ps": 27, "percent_of_heat": 1.5}, {"branch": 3, "at": "q = (2/17, 2/17, 0)", "equivalent_wavevectors": 12, "frequency_cm-1": 75, "speed_km_per_s": 6.8, "lifetime_ps": 10, "percent_of_heat": 1.1}, {"branch": 1, "at": "q = (3/17, 1/17, 1/17)", "equivalent_wavevectors": 24, "frequency_cm-1": 43, "speed_km_per_s": 4.2, "lifetime_ps": 16, "percent_of_heat": 1.1}, {"branch": 3, "at": "q = (5/17, 3/17, 1/17)", "equivalent_wavevectors": 48, "frequency_cm-1": 143, "speed_km_per_s": 5.6, "lifetime_ps": 4.8, "percent_of_heat": 1.1}, {"branch": 2, "at": "q = (1/17, 1/17, 1/17)", "equivalent_wavevectors": 8, "frequency_cm-1": 21, "speed_km_per_s": 3.2, "lifetime_ps": 44, "percent_of_heat": 0.9}, {"branch": 1, "at": "q = (1/17, 1/17, 1/17)", "equivalent_wavevectors": 8, "frequency_cm-1": 21, "speed_km_per_s": 3.2, "lifetime_ps": 44, "percent_of_heat": 0.9}], "heat_capacity_weighted_anharmonic_linewidth_percent_of_frequency": 1.2, "cubic_forces_at_classical_thermal_displacements_percent_of_harmonic": 22, "four_phonon_percent_of_heat_carrying_phonons_scattering": 12, "tunnelling_percent_of_conductivity": 2}, "ground_state": {"method": "r²SCAN", "program": "dft", "energy_above_hull_meV_per_atom": 0, "magnetic_order": "none"}, "notes_on_the_results": {"notes": ["The conductivity would be 16% higher without four-phonon scattering, and 4% lower in the relaxation-time approximation.", "Our own correction for the longest sound waves, which phono3py's mesh samples poorly, gives 4% of the conductivity.", "A separate calculation of its harmonic spectrum, by frozen waves, found no imaginary mode at its own wavevectors."]}, "run_times": {"this_property": ["Drawing of randomly displaced supercells: 1 s on 4 vCPUs (Intel Xeon).", "r²SCAN single point, 70 runs: from 8 s (18 atoms, 84 k-points) to 67 s (30 atoms, 126 k-points) on 16 vCPUs, summing to 26 min.", "r²SCAN single point, 4 runs (18 atoms, 4×4×4 k-mesh): 23 to 28 s each on 4 vCPUs, summing to 1.7 min.", "phono3py and FourPhonon, phonon Boltzmann transport with three-phonon scattering and randomly sampled four-phonon processes, after a fit of force constants to given forces (3 atoms, 4,913 three-phonon q-points): 85 s on 16 vCPUs (AMD EPYC).", "Together these used 7.5 vCPU-hours."]}}